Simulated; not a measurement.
{"formula": "Ca4Sb2S", "space_group": "I-42d", "property": "Pockels effect", "method": {"name": "r²SCAN perturbation theory for χ⁽²⁾, the Raman tensors and the Born charges, and r²SCAN+rVV10 finite displacements for the vibrations at Γ, in a clamped cell at 0 K and at low optical frequency", "program": "The DFT code, with our own scripts for combining those by Veithen, Gonze and Ghosez's formula", "known_error": "In our tests on three crystals whose gaps in r²SCAN are under 1.5 eV, CdSe's r was 0.9 times the measured one, GaAs's 1.4 times, and CuCl's had the wrong sign."}, "notes": ["r is in Voigt's notation, with x, y and z along a, b and c. Symmetry gives the entries that aren't listed, and all change sign in the inverted crystal.", "Each largest value is over all polarisations of the light and directions of the field. The field's sense, which isn't given, is the one that makes r positive, and its parts' signs follow that.", "A field E changes the refractive index n by −n³rE/2.", "A direction in square brackets is a lattice vector's.", "The values leave out spin–orbit coupling.", "The remaining notes are on the crystal's structure and ground state.", "The gap in r²SCAN+rVV10 is typically 20 to 30% too narrow, by our tests.", "With spin–orbit coupling a gap in r²SCAN+rVV10 is usually too narrow, so it needn't be nearer the real one than the gap without."], "structure": {"cell": {"a": 9.103, "c": 9.419}, "sites": [["Ca", "16e", 0.071, 0.1903, 0.3041], ["Sb", "8d", 0.3724, 0.25, 0.125], ["S", "4a", 0, 0, 0]], "relaxed_in": "r²SCAN+rVV10", "starting_structure": "a calculated one from the Materials Project"}, "values": {"largest_r_pm_per_V": 2.59, "largest_n3r_pm_per_V": 58.1, "largest_n3r_over_the_permittivity_along_the_field_pm_per_V": 1.33, "of_the_largest_r": {"light_polarised": "along [110]", "field": "along c", "electrons_part_pm_per_V": -0.21, "ions_part_pm_per_V": 2.8, "clamped_permittivity_along_the_field": 45.9, "vibrations_that_give_most": [{"frequency_cm-1": 50, "part_pm_per_V": 2.86, "kinetic_energy": "56% on S, 23% on Sb and 21% on Ca"}, {"frequency_cm-1": 135, "part_pm_per_V": -0.58, "kinetic_energy": "50% on Ca, 32% on Sb and 18% on S"}]}, "of_the_largest_n3r_over_the_permittivity": {"light_polarised": "at θ = 80° from z and φ = 45° from x", "field": "at θ = 45° from z and φ = 45° from x", "refractive_index": 2.822, "r_pm_per_V": 1.88, "electrons_part_pm_per_V": -0.19, "ions_part_pm_per_V": 2.07, "clamped_permittivity_along_the_field": 31.8, "vibrations_that_give_most": [{"frequency_cm-1": 50, "part_pm_per_V": 1.97, "kinetic_energy": "56% on S, 23% on Sb and 21% on Ca"}, {"frequency_cm-1": 135, "part_pm_per_V": -0.4, "kinetic_energy": "50% on Ca, 32% on Sb and 18% on S"}]}, "r_pm_per_V": {"r63": -2.59, "r41": -0.43}, "electrons_parts_pm_per_V": {"r63": 0.21, "r41": 0.2}, "ions_parts_pm_per_V": {"r63": -2.8, "r41": -0.62}, "refractive_indices_for_light_polarised": {"across c": 2.821, "along c": 2.886}}, "ground_state": {"method": "r²SCAN+rVV10", "program": "dft", "energy_above_hull_meV_per_atom": 68, "magnetic_order": "none"}, "notes_on_the_results": {"notes": ["The electrons' response keeps r²SCAN's own gap, which is about 1.5 eV on its k-mesh, though a mesh can miss the band edges. The cell is clamped, as above its acoustic resonances, so the part that a piezoelectric strain adds is left out.", "An assumed error of 0.06 eV/Å² in the force constants could change the largest r by about 0.49 pm/V.", "The product n³r is largest for about the same light and field as r.", "An assumed error of 0.06 eV/Å² in the force constants could change the r in the largest n³r over the permittivity by about 0.34 pm/V."]}, "run_times": {"this_property": ["r²SCAN DFPT Raman tensors and χ⁽²⁾ with their ground state (14 atoms, 3×3×3 k-mesh, 5×5×5 k-mesh for the density and further k-points of its own for the field's response): 5.8 min on 16 vCPUs (Intel Xeon).", "r²SCAN+rVV10 finite-difference Γ-point phonons with their ground state, 2 runs (14 atoms): 99 s (4×4×4 k-mesh) and 6.3 min (256 k-points) on 16 vCPUs.", "r²SCAN DFPT permittivity and Born charges with their ground state (14 atoms, 4×4×4 k-mesh, further k-points of its own for the field's response): 34 s on 16 vCPUs (AMD EPYC).", "Together these used 3.8 vCPU-hours."]}}